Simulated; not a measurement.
{"formula": "Ca2MgAu3Al4", "space_group": "P-4m2", "property": "Bader charges", "method": {"name": "r²SCAN, with Bader's analysis of the density", "program": "our DFT code", "known_error": "In our tests on over 100 crystals, our DFT code's and VASP's mean charges of an element differed by 0.01 e in the median, and by about 0.3 e at most, in perchlorates, where our DFT code's match a calculation with all the electrons."}, "notes": ["Sites are numbered by element in the order of the structure's list, and are given only where an element's atoms differ by 0.05 e or more.", "A Bader charge is not an oxidation state: in a salt it's usually smaller, and in an alloy it also counts how the atoms share the space.", "Our own script averages the atoms' charges, and gives any maximum of the density on a bond between two like atoms of a non-metal or metalloid to those atoms.", "Electrons between the atoms, as in an electride, count as an atom's unless the density has a maximum there.", "The values leave out spin–orbit coupling."], "structure": {"cell": {"a": 4.266, "c": 11.273}, "sites": [["Ca", "2g", 0, 0.5, 0.2578], ["Mg", "1a", 0, 0, 0], ["Au", "1b", 0.5, 0.5, 0], ["Au", "2g", 0, 0.5, 0.6301], ["Al", "1c", 0.5, 0.5, 0.5], ["Al", "1d", 0, 0, 0.5], ["Al", "2g", 0, 0.5, 0.8524]], "relaxed_in": "r²SCAN", "starting_structure": "a calculated one from the Alexandria database"}, "values": {"mean_charges_e": {"Ca": 1.41, "Mg": 1.46, "Au": -2.79, "Al": 1.02}, "charges_of_unlike_sites_e": {"Au1": -2.41, "Au2": -2.98, "Al1": 1.64, "Al2": 1.65, "Al3": 0.4}, "mean_basin_volumes_Å3": {"Ca": 14.4, "Mg": 7.0, "Au": 37.5, "Al": 14.2}}, "ground_state": {"method": "r²SCAN", "program": "our DFT code", "energy_above_hull_meV_per_atom": 62, "magnetic_order": "none"}, "run_times": {"this_property": ["Our DFT code, r²SCAN single point with Bader charges (10 atoms, 384 k-points): 31 s on 4 vCPUs (AMD EPYC)."]}}